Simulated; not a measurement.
{"formula": "Y8CP3S3", "space_group": "R-3m", "property": "Bader charges", "method": {"name": "r²SCAN, with Bader's analysis of the density", "program": "our DFT code", "known_error": "In our tests on over 100 crystals, our DFT code's and VASP's mean charges of an element differed by 0.01 e in the median, and by about 0.3 e at most, in perchlorates, where our DFT code's match a calculation with all the electrons."}, "notes": ["Sites are numbered by element in the order of the structure's list, and are given only where an element's atoms differ by 0.05 e or more.", "A Bader charge is not an oxidation state: in a salt it's usually smaller, and in an alloy it also counts how the atoms share the space.", "Our own script averages the atoms' charges, and gives any maximum of the density on a bond between two like atoms of a non-metal or metalloid to those atoms.", "Electrons between the atoms, as in an electride, count as an atom's unless the density has a maximum there."], "structure": {"cell": {"a": 7.849, "c": 19.219}, "sites": [["Y", "6c", 0, 0, 0.2473], ["Y", "18h", 0.1528, 0.8472, 0.0779], ["C", "3a", 0, 0, 0], ["P", "9d", 0.5, 0, 0.5], ["S", "9e", 0.5, 0, 0]], "relaxed_in": "r²SCAN", "starting_structure": "a calculated one from the Alexandria database"}, "values": {"mean_charges_e": {"Y": 1.69, "C": -2.34, "P": -2.06, "S": -1.64}, "charges_of_unlike_sites_e": {"Y1": 1.81, "Y2": 1.64}, "mean_basin_volumes_Å3": {"Y": 17.7, "C": 22.0, "P": 30.9, "S": 28.4}, "electrons_outside_the_atoms_per_formula_unit": 0.03}, "ground_state": {"method": "r²SCAN", "program": "our DFT code", "energy_above_hull_meV_per_atom": 40, "magnetic_order": "none"}, "notes_on_the_results": {"notes": ["The density has maxima away from the nuclei, whose 0.03 electrons per formula unit belong to no atom."]}, "run_times": {"this_property": ["Our DFT code, r²SCAN single point with Bader charges (15 atoms, 7×7×7 k-mesh): 13 s on 16 vCPUs (AMD EPYC)."]}}